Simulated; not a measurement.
{"fragment": "Ru(CH2C(CH)CH2)", "formula": "RuC4H5", "face": "Ru(10-15)", "about": "Part of a network of reactions for the thermal atomic layer deposition of Ru on itself. The slab was cut from the crystal at rev-vdW-DF2's lattice (a = 2.711, c = 4.276 Å), and is 7.2 Å thick, with its lowest 50% of atoms held. It has narrow (0001) terraces, between steps of both close-packed sorts. In rev-vdW-DF2's tests of this slab with Cl, CO and an adatom, a finer k-mesh than the energies' moved an energy of adsorption by up to 0.01 eV (0.6%), a wider cell (where the site was the same) by 0.01 eV (0.6%), and more held layers by 0.13 eV (7.0%), where the percentages are of those energies' mean size.", "method": "Plane-wave PAW DFT. rev-vdW-DF2 made the structures and vibrations, from starts that learned potentials proposed, and r²SCAN+rVV10, optB88-vdW and RPBE are single points on those structures. optB88-vdW is close kin to rev-vdW-DF2, so their agreement shows little, and RPBE has no dispersion, so it binds large fragments too weakly. A star marks what is adsorbed. Each fragment is alone in its cell on a clean face, where a film that grows is crowded and rough. Energies are electronic, with no zero-point energy unless they say so. The slab is Ru80, with its lowest 40 atoms held, in a cell of 1.35 nm² by 22.5 Å, with a dipole correction. Its k-mesh is 2×2 shifted for structures and 3×3 for energies, which are extrapolated from a Gaussian smearing of 0.2 eV. Each energy had a search for lower electronic states. rev-vdW-DF2's also tested for a magnet, and the other methods have spin only where it found one. Free molecules and solids were relaxed in rev-vdW-DF2 too, in cells and meshes of their own, and each method has one cutoff for them and the slab. Atoms count as bonded within 1.22 times the sum of their covalent radii plus 0.1 Å, and hollows of different stacking aren't told apart. Wavenumbers are with the slab held still, so by the reduced mass the stretch of a bond to one of its atoms is too low, by up to about half where that atom is much the lighter.", "search": "The learned potential PET-MAD relaxed 112 starts, which were made by docking it at random sites. It then tried 96 changes to the lowest. Another learned potential relaxed 144 more starts. DFT relaxed 5 of the proposed structures. Its state came from none of those searches' starts, but from a second search or a saddle's descent.", "known_errors": ["Against 9 binding energies of H, O and small molecules on Ru, Rh and Ir, derived from measurements, the mean absolute error was 0.33 eV (29% of the mean size) in rev-vdW-DF2, 0.49 (43%) in r²SCAN+rVV10, 0.33 (29%) in optB88-vdW and 0.29 (25%) in RPBE. In rev-vdW-DF2, all of them were too strong. RPBE's error is mostly that of NH₃ and two alkanes, which it binds too weakly or not at all. In rev-vdW-DF2, 7 differences between them of over 0.2 eV (0.61 on average) were 25% off, and 100% had the right sign. So rev-vdW-DF2 missed our pass mark (0.2 eV and 25%, with differences under 50% off and 85% right in sign). Trends between faces are barely tested. No measured case had a halogen, a precursor or a large ligand, or was on Mo or a compound.", "In all 26 whole reactions that were checked against tabulated enthalpies (of metal halides, carbonyls and RuO₄), all four methods put the way from the gaseous precursor to the film too far uphill, by a mean 1.6 to 1.9 eV a molecule (47% to 57% of the mean size). Their spread doesn't show this error, and how it's shared among the steps is unknown.", "A random 75 early fragments were searched again, about three times as hard and from another seed. In rev-vdW-DF2 that found a state over 0.1 eV lower (3% of a mean formation energy) in 6 of them, by at most 0.8 eV. The larger ones among them had had about 50 to 65 starts on PET-MAD, where later ones have 112."], "first_starts_that_became_something_else_on_PET-MAD": {"Ru(CH2CCH2)(CH)*": 19, "Ru(CH2CCH)(CH2)*": 2, "Ru(CH2C(C)CH2)* + H*": 1}, "formation_energy_eV": {"reaction": "Ru(solid) + 4 CH4(g) → Ru(CH2C(CH)CH2)* + 5.5 H2(g)", "rev-vdW-DF2": 2.83, "r²SCAN+rVV10": 3.05, "optB88-vdW": 2.86, "RPBE": 4.41, "range": "1.58 eV, 48% of their mean size (0.22 eV without RPBE)", "signs": "agree"}, "in_rev-vdW-DF2": {"bonded": "Ru to 5 Ru; C to 1 Ru (×3)", "bonds_to_the_slab_Å": {"Ru1–Ru(s)": [2.46, 2.47, 2.56, 2.62, 2.65], "C2–Ru(s)": [2.14], "C5–Ru(s)": [2.16], "C8–Ru(s)": [2.18]}, "own_bonds_Å": {"Ru1–C2": 2.04, "C2–C4": 1.46, "C4–C5": 1.45, "C4–C8": 1.45}, "bader_charge_e": -0.47, "bader_charges_e": {"Ru1": 0.16, "C2": -0.36, "C4": -0.04, "C5": -0.18, "C8": -0.17}, "work_function_eV": {"clean": 4.87, "with_it": 4.59}, "d_band_centre_of_the_bonded_atoms_when_clean_eV": -1.45, "largest_move_of_a_slab_atom_Å": 0.12, "wavenumbers_cm-1": "92 122 144 184 191 285 339 382 397 445 560 615 640 689 722 850 861 926 972 992 1083 1264 1278 1404 1416 2940 2958 2968 3040 3043", "poses_and_their_eV_above_it_on_the_structures_mesh": [["Ru to 5 Ru; C to 1 Ru (×3)", 0.0], ["Ru to 5 Ru; C to 3 Ru; C to 1 Ru (×2)", 0.12], ["Ru to 5 Ru; C to 2 Ru; C to 1 Ru (×2)", 0.32], ["Ru to 5 Ru; C to 1 Ru (×2)", 0.33]], "structure_Å": "Ru1 0.00 0.00 0.53; C2 -1.80 -0.38 1.41; H3 -2.19 0.41 2.07; C4 -2.37 -1.70 1.64; C5 -3.74 -1.80 2.08; H6 -4.03 -2.74 2.58; H7 -4.17 -0.91 2.56; C8 -1.60 -2.91 1.41; H9 -0.51 -2.81 1.47; H10 -1.98 -3.80 1.93; Ru(s) 0.04 -1.41 -1.48; Ru(s) -0.26 1.43 -1.47; Ru(s) -2.37 -0.22 -0.64; Ru(s) 2.23 -1.08 -0.12; Ru(s) 1.97 1.60 -0.12; Ru(s) -4.40 -1.83 0.03; Ru(s) -2.07 -2.96 -0.72"}, "run_times": ["a search for a fragment's poses with the learned potential PET-MAD (90 atoms): 734 s on 16 vCPUs (AMD EPYC).", "relaxations with a learned potential, and not DFT (90 atoms): 38 s on one shared H100.", "rev-vdW-DF2 relaxation of a slab, 6 runs (80 to 90 atoms): 45 to 444 s each on 16 vCPUs (AMD EPYC, Intel Xeon).", "rev-vdW-DF2 single point on a slab, with a search for lower electronic states, 3 runs (80 to 90 atoms): 29 to 682 s each on 16 vCPUs (AMD EPYC).", "r²SCAN+rVV10 single point on a slab, with a search for lower electronic states, 2 runs (80 to 90 atoms): 156 to 675 s each on 16 vCPUs (AMD EPYC, Intel Xeon).", "optB88-vdW single point on a slab, with a search for lower electronic states, 2 runs (80 to 90 atoms): 54 to 91 s each on 16 vCPUs (AMD EPYC, Intel Xeon).", "RPBE single point on a slab, with a search for lower electronic states, 2 runs (80 to 90 atoms): 37 to 68 s each on 16 vCPUs (AMD EPYC).", "rev-vdW-DF2 force constants of an adsorbate by finite differences in the DFT code, 2 runs (90 atoms): 736 to 1,800 s each on 16 vCPUs (AMD EPYC, Intel Xeon)."]}